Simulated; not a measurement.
{"formula": "C11H8FeN4O7", "space_group": "P-1", "property": "electric field gradients and quadrupole couplings", "method": {"name": "r²SCAN+rVV10", "program": "dft", "known_error": "In our tests on 74 crystals, none a known magnet or with a U, 83 quadrupole couplings lay typically 10% from the measured ones, but small ones can be far off, and in four salts with nearly degenerate d orbitals Fe's Mössbauer splittings were mostly 1.6 to 3 times too large."}, "notes": ["The gradients are for atoms at rest. Vzz is the tensor's principal value of largest size. A coupling is the size of eQVzz/h, for the isotope's tabulated quadrupole moment Q (Stone, IAEA, INDC(NDS)-0833, 2021). A site's number counts its element's sites in the structure's order.", "The gradients are those of the magnetic state, whose order, uneven filling of the orbitals or slight distortion can give a site a gradient or an asymmetry that the structure's symmetry forbids. Where it makes a site's atoms differ, the largest is given. An NQR line leaves out the hyperfine field of that order, which would split it.", "Our tests had no ²H, and no ¹⁴N in a molecule. Where water or a CH₃, NH₃ or NH₄ group turns, a measured coupling is an average, and can be far smaller.", "The remaining notes are on the crystal's structure and ground state.", "Without a U, the gap in r²SCAN+rVV10 of a compound with moments on an open d shell can be several times too narrow.", "r²SCAN+rVV10 can choose the wrong magnetic order, or give one to a crystal that really has none."], "caution": "Some of these results are doubtful; see the notes after them.", "values": {"sites": {"Fe": {"Vzz_1e21_V_per_m2": 13.8, "asymmetry": 0.06}, "C1": {"Vzz_1e21_V_per_m2": -3.36, "asymmetry": 0.11}, "C2": {"Vzz_1e21_V_per_m2": -3.47, "asymmetry": 0.12}, "C3": {"Vzz_1e21_V_per_m2": -3.37, "asymmetry": 0.29}, "C4": {"Vzz_1e21_V_per_m2": 1.78, "asymmetry": 0.73}, "C5": {"Vzz_1e21_V_per_m2": 2.52, "asymmetry": 0.37}, "C6": {"Vzz_1e21_V_per_m2": 3.68, "asymmetry": 0.15}, "C7": {"Vzz_1e21_V_per_m2": 1.93, "asymmetry": 0.97}, "C8": {"Vzz_1e21_V_per_m2": 3.34, "asymmetry": 0.63}, "C9": {"Vzz_1e21_V_per_m2": 2.38, "asymmetry": 0.37}, "C10": {"Vzz_1e21_V_per_m2": -3.37, "asymmetry": 0.1}, "C11": {"Vzz_1e21_V_per_m2": 3.54, "asymmetry": 0.43}, "O1": {"Vzz_1e21_V_per_m2": -10.7, "asymmetry": 0.84, "isotope": "17O", "quadrupole_coupling_size_MHz": 6.62, "highest_NQR_line_MHz": 1.8}, "O2": {"Vzz_1e21_V_per_m2": -14.1, "asymmetry": 0.78, "isotope": "17O", "quadrupole_coupling_size_MHz": 8.74, "highest_NQR_line_MHz": 2.4}, "O3": {"Vzz_1e21_V_per_m2": -13.4, "asymmetry": 0.81, "isotope": "17O", "quadrupole_coupling_size_MHz": 8.27, "highest_NQR_line_MHz": 2.26}, "O4": {"Vzz_1e21_V_per_m2": -12.0, "asymmetry": 0.62, "isotope": "17O", "quadrupole_coupling_size_MHz": 7.41, "highest_NQR_line_MHz": 2.09}, "O5": {"Vzz_1e21_V_per_m2": -15.6, "asymmetry": 0.05, "isotope": "17O", "quadrupole_coupling_size_MHz": 9.69, "highest_NQR_line_MHz": 2.9}, "O6": {"Vzz_1e21_V_per_m2": -12.4, "asymmetry": 0.74, "isotope": "17O", "quadrupole_coupling_size_MHz": 7.67, "highest_NQR_line_MHz": 2.12}, "O7": {"Vzz_1e21_V_per_m2": -12.9, "asymmetry": 0.33, "isotope": "17O", "quadrupole_coupling_size_MHz": 7.98, "highest_NQR_line_MHz": 2.34}, "N1": {"Vzz_1e21_V_per_m2": -6.63, "asymmetry": 0.34, "Vzz_axis": "towards a neighbouring C", "isotope": "14N", "quadrupole_coupling_size_MHz": 3.27, "highest_NQR_line_MHz": 2.73}, "N2": {"Vzz_1e21_V_per_m2": -4.78, "asymmetry": 0.73, "Vzz_axis": "towards a neighbouring C", "isotope": "14N", "quadrupole_coupling_size_MHz": 2.36, "highest_NQR_line_MHz": 2.2}, "N3": {"Vzz_1e21_V_per_m2": -4.82, "asymmetry": 0.59, "Vzz_axis": "towards a neighbouring C", "isotope": "14N", "quadrupole_coupling_size_MHz": 2.38, "highest_NQR_line_MHz": 2.14}, "N4": {"Vzz_1e21_V_per_m2": -6.65, "asymmetry": 0.41, "Vzz_axis": "towards a neighbouring C", "isotope": "14N", "quadrupole_coupling_size_MHz": 3.29, "highest_NQR_line_MHz": 2.8}, "H1": {"Vzz_1e21_V_per_m2": 3.19, "asymmetry": 0.11, "isotope": "2H", "quadrupole_coupling_size_MHz": 0.221, "highest_NQR_line_MHz": 0.171}, "H2": {"Vzz_1e21_V_per_m2": 2.2, "asymmetry": 0.13, "isotope": "2H", "quadrupole_coupling_size_MHz": 0.152, "highest_NQR_line_MHz": 0.119}, "H3": {"Vzz_1e21_V_per_m2": 3.82, "asymmetry": 0.12, "isotope": "2H", "quadrupole_coupling_size_MHz": 0.264, "highest_NQR_line_MHz": 0.206}, "H4": {"Vzz_1e21_V_per_m2": 3.46, "asymmetry": 0.12, "isotope": "2H", "quadrupole_coupling_size_MHz": 0.239, "highest_NQR_line_MHz": 0.187}, "H5": {"Vzz_1e21_V_per_m2": 3.81, "asymmetry": 0.12, "isotope": "2H", "quadrupole_coupling_size_MHz": 0.263, "highest_NQR_line_MHz": 0.205}, "H6": {"Vzz_1e21_V_per_m2": 3.82, "asymmetry": 0.11, "isotope": "2H", "quadrupole_coupling_size_MHz": 0.264, "highest_NQR_line_MHz": 0.205}, "H7": {"Vzz_1e21_V_per_m2": 3.28, "asymmetry": 0.13, "isotope": "2H", "quadrupole_coupling_size_MHz": 0.226, "highest_NQR_line_MHz": 0.177}, "H8": {"Vzz_1e21_V_per_m2": 3.16, "asymmetry": 0.13, "isotope": "2H", "quadrupole_coupling_size_MHz": 0.218, "highest_NQR_line_MHz": 0.171}}}, "structure": {"cell": {"a": 6.767, "b": 10.901, "c": 10.954, "alpha": 108.14, "beta": 98.49, "gamma": 109.23}, "sites": [["Fe", "2i", 0.2138, 0.4133, 0.2178], ["C", "2i", 0.1005, 0.9697, 0.3489], ["C", "2i", 0.2107, 0.7847, 0.0291], ["C", "2i", 0.2112, 0.2064, 0.3665], ["C", "2i", 0.2265, 0.1137, 0.4282], ["C", "2i", 0.3545, 0.1629, 0.5585], ["C", "2i", 0.3806, 0.0746, 0.6313], ["C", "2i", 0.3872, 0.8782, 0.1411], ["C", "2i", 0.3995, 0.6926, 0.2292], ["C", "2i", 0.4639, 0.8334, 0.2372], ["C", "2i", 0.4584, 0.0194, 0.1529], ["C", "2i", 0.4853, 0.3062, 0.6453], ["O", "2i", 0.022, 0.4984, 0.3183], ["O", "2i", 0.2161, 0.6733, 0.5586], ["O", "2i", 0.2114, 0.4399, 0.8595], ["O", "2i", 0.2689, 0.5779, 0.1368], ["O", "2i", 0.289, 0.9454, 0.5873], ["O", "2i", 0.4162, 0.3511, 0.1129], ["O", "2i", 0.4907, 0.5825, 0.372], ["N", "2i", 0.0093, 0.1454, 0.723], ["N", "2i", 0.0606, 0.7125, 0.9371], ["N", "2i", 0.1931, 0.2789, 0.3115], ["N", "2i", 0.4977, 0.8688, 0.848], ["H", "2i", 0.0623, 0.4715, 0.7388], ["H", "2i", 0.094, 0.5749, 0.4115], ["H", "2i", 0.1547, 0.6367, 0.621], ["H", "2i", 0.1574, 0.3372, 0.8273], ["H", "2i", 0.2402, 0.7722, 0.5886], ["H", "2i", 0.1951, 0.4742, 0.9491], ["H", "2i", 0.4593, 0.2794, 0.1312], ["H", "2i", 0.4501, 0.5682, 0.874]], "relaxed_in": "r²SCAN+rVV10", "starting_structure": "a measured one from the Crystallography Open Database"}, "ground_state": {"method": "r²SCAN+rVV10", "program": "dft", "energy_above_hull_meV_per_atom": 290, "magnetic_order": "ferromagnetic", "kind_of_order_is_decided_in_this_method": false}, "notes_on_the_results": {"notes": ["By Löwdin's projections, N1's p orbital along the axis of Vzz holds 1.47 electrons, and the two across it 1.14 each on average; N3's p orbital along the axis of Vzz holds 1.47 electrons, and the two across it 1.20 each on average; N4's p orbital along the axis of Vzz holds 1.46 electrons, and the two across it 1.14 each on average. These counts move charge from anions to cations, so they compare only between sites with like neighbours, and to about 0.03 electron. In our tests such counts followed large changes of a gradient, but not always those of about 10%.", "Where the asymmetry is near 1, Vzz's sign and axis say little.", "The remaining notes are on the crystal's structure and ground state.", "Its volume ends 5% smaller than in the measured structure from which it began. The calculation leaves out thermal and zero-point expansion.", "The magnetic order is undecided, since the lowest states are too close to rank with confidence."]}, "run_times": {"this_property": ["r²SCAN+rVV10 single point with electric field gradients, 2 runs (62 atoms, spin-polarised): 4.0 min (96 k-points) and 6.3 min (160 k-points) on 16 vCPUs (AMD EPYC).", "r²SCAN+rVV10 single point (62 atoms, 192 k-points, spin-polarised): 17 min on 16 vCPUs (AMD EPYC).", "Together these used 7.3 vCPU-hours."]}}